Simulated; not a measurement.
{"formula": "La3Ag9Au2", "space_group": "Immm", "property": "optical response and colour of a metal", "method": {"name": "r²SCAN", "program": "dft", "known_error": "In our tests on 21 metals, its reflectance near 633 nm missed the measured one by 4 percentage points in the median, but by 19 to 28 in copper, TiN and AuAl₂, and in an earlier test by 38 in VN."}, "notes": ["The spectrum is that of independent particles, without local fields or spin–orbit coupling. The free electrons' damping isn't calculated, but taken as 0.1 eV. The transitions between bands are smeared by 0.1 eV, and their lifetimes, which would smooth peaks and dips, are left out.", "A reflectance is a flat surface's at normal incidence, and the colour is that of its mirror reflection in daylight. They and ε are means over polarisations. The film is free-standing and has that mean ε, and the sunlight is AM1.5G. The sphere is far smaller than the wavelength, and a value for a range is a mean over photon energy.", "r²SCAN puts the filled d bands of Ag too high, so any transitions from them begin too low, in a true metal by some tenths of an eV. r²SCAN misplaces the f levels of La, so the transitions from or to them are unreliable.", "The lowest plasmon is taken as the first energy at which ε₁ rises through zero with an ε₂ under 2, or under 5 if that zero is sharp. The strongest peak of energy loss can lie far higher. Over 8 eV ε₁ often grazes zero, so the plasmon can be many eV wide, and another zero could have counted. Its energy hasn't been tested against measurement."], "values": {"unscreened_plasma_energy_of_free_electrons_eV": 3.49, "least_unscreened_plasma_energy_over_polarisations_eV": 2.87, "polarisation_of_plasmon_and_onset": "along a", "lowest_plasmon_eV": 8.64, "interband_onset_eV": null, "reflectance_percent": {"450 nm": 48, "550 nm": 60, "633 nm": 64, "650 nm": 64}, "permittivity_at_633_nm": {"ε1": -8.8, "ε2": 13}, "interband_ε2": {"0.5 eV": 95, "0.75 eV": 51, "1 eV": 32, "1.25 eV": 26, "1.5 eV": 20, "2 eV": 12, "3 eV": 6.5, "5 eV": 7.0}, "plasmonic_quality_−ε1/ε2_at_633_nm": 0.69, "colour_CIELAB": {"L*": 82, "a*": -1, "b*": 11, "C*": 11}, "sunlight_absorbed_by_an_opaque_piece_percent": 36, "daylight_through_a_10_nm_film_percent": 37, "width_of_hyperbolic_range_eV": 0.0, "absorption_of_a_small_sphere_in_water_um2_per_um3": {"400 to 700 nm": 30, "700 to 1350 nm": 5.3}, "mean_interband_ε2_from_800_to_2500_nm": 40}, "structure": {"cell": {"a": 4.669, "b": 9.603, "c": 13.78}, "sites": [["La", "2a", 0, 0, 0], ["La", "4i", 0, 0, 0.3163], ["Ag", "2d", 0.5, 0, 0.5], ["Ag", "8l", 0, 0.2756, 0.1236], ["Ag", "8l", 0, 0.3578, 0.3192], ["Au", "4h", 0, 0.2179, 0.5]], "relaxed_in": "r²SCAN", "starting_structure": "a calculated one from the Alexandria database"}, "ground_state": {"method": "r²SCAN", "program": "dft", "energy_above_hull_meV_per_atom": 54, "magnetic_order": "none"}, "notes_on_the_results": {"notes": ["The free electrons' plasma energy is 3.49 eV (4.3 along a, 2.9 along b and 3.1 along c). The plasmon is given for light polarised along a, where the crystal conducts best. That polarisation's ε₁ first rises through zero at 3.41 eV, but with an ε₂ of 4.9 that is too damped to count as a plasmon. With such a loss a zero counts only if its width is under a fifth of its energy, and this one's width is 2.18 eV. The lowest zero that is sharp, or has little loss, is the plasmon at 8.64 eV.", "Up to 8 eV, the mean ε₂ of the transitions between bands has a local peak of 7.3 at 4.6 eV. For light polarised along a, the ε₂ of the transitions between bands is already over 1 at 0.3 eV, the lowest energy that is looked at, so no onset is given. A clear window, in which it stays under 1 just above the plasmon, is looked for only where the plasmon lies under 5 eV.", "At 633 nm, by axis, ε is −11 + 12i along a, −5.8 + 13i along b and −9.4 + 13i along c. Depending on the polarisation, it reflects 68% along a, 58% along b and 65% along c, a contrast of 11 points by the unrounded values.", "The absorption of a small sphere of it in water has no strong, clear peak between 0.5 and 5 eV, but rises to 63 μm² per μm³ by 5 eV. The sphere's plasmon needs ε₁ near −3.5 and a small ε₂.", "From 4.59 eV to 5.09 eV, ε₁ is negative for one polarisation and positive for another, and that is the widest of several such stretches. But to count as hyperbolic it has to be larger in size than ε₂ in both, and no such range is 0.05 eV wide. Within that stretch it comes nearest at 4.69 eV, where ε is −0.19 + 6.6i along a, 0.50 + 7.5i along b and −0.49 + 7.5i along c."]}, "run_times": {"this_property": ["r²SCAN single point with independent-particle optics (14 atoms, 288 k-points, 144-point k-mesh for the optics, 246 bands, k·p interpolation between the k-points): 1.9 min on 16 vCPUs (Intel Xeon)."]}}